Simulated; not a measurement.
{"formula": "SrV2O6", "space_group": "C2/c", "property": "Seebeck coefficient against doping and temperature", "of": {"carriers": "electrons"}, "method": {"name": "Boltzmann equation at a constant relaxation time, on r²SCAN's bands with spin–orbit coupling", "program": "The DFT code and BoltzTraP2 26.3.1", "known_error": "In our only tests with gaps over 1 eV in r²SCAN, on three oxides and TiCoSb, whose gaps reach 2.2 eV, it fell short of all 14 measured coefficients, typically by a third."}, "notes": ["BoltzTraP2 interpolated the bands from 111 k-points that symmetry leaves distinct, and misses further points near the edges by about 3 meV.", "Each mass is that of one parabolic band with as many electrons and the same conductivity or Seebeck coefficient.", "The values without an axis are for grains of all orientations side by side. In so low a symmetry the axes are the conductivity's principal ones, which are found anew at each doping and temperature.", "While one sign of carrier conducts, the coefficient depends on how the relaxation time changes with energy, and not on its length. The second set of values has scattering in proportion to the density of states, which in doped crystals missed measurements by more, nearly always falling short, and sometimes had the wrong sign.", "Doping only moves the Fermi level in the static crystal's bands, which is crude at 10²¹ per cm³. Phonon drag and polarons are left out, and whether the crystal can be so doped or so heated isn't calculated.", "The remaining notes are on the crystal's structure and ground state.", "In our tests on thirteen oxides of pentavalent V, the gap in r²SCAN was from 13% narrower than the measured one to 30% wider, and more often wider."], "caution": "Some of these results are doubtful; see the notes after them.", "structure": {"cell": {"a": 10.845, "b": 10.483, "c": 5.916, "beta": 109.01}, "sites": [["Sr", "4e", 0, 0.1231, 0.25], ["V", "8f", 0.2013, 0.4263, 0.2308], ["O", "8f", 0.1366, 0.0597, 0.6651], ["O", "8f", 0.1408, 0.4942, 0.45], ["O", "8f", 0.1598, 0.2757, 0.2019]], "relaxed_in": "r²SCAN", "starting_structure": "a calculated one from the Alexandria database"}, "values": {"net_doping_per_cm3": [1e+18, 1e+19, 1e+20, 1e+21], "seebeck_coefficient_microvolt_per_K": {"300 K": [-713, -515, -320, -147], "600 K": [-806, -608, -410, -218], "900 K": [-840, -642, -443, -246]}, "seebeck_coefficient_with_scattering_by_density_of_states_microvolt_per_K": {"300 K": [-636, -439, -245, -82], "600 K": [-743, -545, -348, -163], "900 K": [-797, -598, -401, -207]}, "seebeck_coefficient_by_axis_microvolt_per_K": {"best conducting": {"300 K": [-733, -535, -340, -168], "600 K": [-824, -625, -427, -233], "900 K": [-851, -653, -454, -256]}, "second": {"300 K": [-674, -476, -279, -88], "600 K": [-744, -545, -347, -151], "900 K": [-782, -584, -385, -187]}, "third": {"300 K": [-676, -478, -281, -98], "600 K": [-755, -556, -358, -165], "900 K": [-800, -601, -403, -207]}}, "conductivity_over_relaxation_time_1e18_per_ohm_m_s": {"300 K": [0.0079, 0.079, 0.77, 6.7], "600 K": [0.0057, 0.057, 0.56, 5.3], "900 K": [0.0044, 0.044, 0.44, 4.2]}, "conductivity_over_relaxation_time_by_axis_1e18_per_ohm_m_s": {"best conducting": {"300 K": [0.016, 0.16, 1.5, 15], "600 K": [0.013, 0.13, 1.3, 13], "900 K": [0.011, 0.11, 1.1, 11]}, "second": {"300 K": [0.0059, 0.058, 0.56, 3.9], "600 K": [0.0027, 0.027, 0.27, 2.1], "900 K": [0.0016, 0.016, 0.16, 1.4]}, "third": {"300 K": [0.0023, 0.023, 0.22, 1.6], "600 K": [0.0011, 0.011, 0.11, 0.91], "900 K": [0.00071, 0.007, 0.07, 0.61]}}, "fermi_level_above_the_conduction_band_bottom_eV": {"300 K": [-0.15, -0.09, -0.03, 0.05], "600 K": [-0.37, -0.25, -0.13, 0.0], "900 K": [-0.6, -0.43, -0.25, -0.06]}, "conductivity_mass_in_electron_masses": {"300 K": [3.6, 3.6, 3.6, 4.2], "600 K": [4.9, 5.0, 5.0, 5.4], "900 K": [6.4, 6.4, 6.4, 6.8]}, "seebeck_mass_in_electron_masses": {"300 K": [5.5, 5.5, 5.5, 5.9], "600 K": [5.6, 5.6, 5.6, 5.6], "900 K": [4.9, 4.9, 4.9, 4.7]}, "highest_power_factor_over_relaxation_time_1e10_W_per_m_K2_s": {"300 K": 14, "600 K": 25, "900 K": 25}, "doping_at_that_power_factor_per_cm3": {"300 K": 1e+21, "600 K": 1e+21, "900 K": 1e+21}, "seebeck_coefficient_at_that_power_factor_microvolt_per_K": {"300 K": -149, "600 K": -218, "900 K": -246}, "gap_of_these_bands_eV": 3.61}, "ground_state": {"method": "r²SCAN", "program": "dft", "energy_above_hull_meV_per_atom": 22, "magnetic_order": "none"}, "notes_on_the_results": {"notes": ["The bands have a gap of 3.61 eV, against a gap of 3.62 eV without spin–orbit coupling.", "Within 0.3 eV of their bottom, the conduction bands have minima at a point near k = (0.25, 0, −0.54) (2 valleys), at the zone-boundary point k = (0, 0, 0.5) (one valley, 0.02 eV higher), at the zone-boundary point k = (0.5, 0.5, −0.5) (one valley, 0.14 eV higher) and at the zone-boundary point k = (0.5, 0.5, −0.5) (one valley, 0.16 eV higher). Here k is in the reciprocal axes of the conventional cell. Valleys with a barrier of under 15 meV between them count as one.", "The highest power factor is sought among the dopings of 10¹⁷ to 10²¹ per cm³ that give the coefficient the carriers' own sign, and leave the Fermi level within 0.5 eV of the gap. At 600 and 900 K it is still rising at one of those limits.", "The remaining notes are on the crystal's structure and ground state.", "The crystal lies 22 meV per atom above another structure of this formula, a measured one (COD 1540209) in space group Pnma."]}, "run_times": {"this_property": ["r²SCAN+SOC single point with band energies, 2 runs (18 atoms, 36 k-points): 44 s (bands at 108 k-points) and 45 s (bands at 39 k-points) on 16 vCPUs.", "BoltzTraP2, band interpolation and Boltzmann transport (18 atoms, 22 bands, 111 irreducible k-points): 8 s on 4 vCPUs (AMD EPYC).", "BoltzTraP2, band interpolation and search for valleys (18 atoms, 22 bands, 111 irreducible k-points): 3 s on 4 vCPUs (AMD EPYC).", "Together these used 24 vCPU-minutes."]}}